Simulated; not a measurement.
{"formula": "FeIr2Cu", "space_group": "C2/m", "property": "plasma frequency and Fermi velocity", "method": {"name": "r²SCAN", "program": "The DFT code and BoltzTraP2 26.3.1", "known_error": "In our tests on 28 metals, its plasma frequencies missed the measured ones by 13% in the median and were mostly too high, most of all in the magnets Fe and FeSn, at 1.7 and 2.6 times the measured."}, "notes": ["BoltzTraP2 interpolated the bands from 1527 irreducible k-points. The sums over the Fermi surface are at 300 K, without spin–orbit coupling. The plasma frequency is Drude's, unscreened. All electrons are taken to have one mean free path λ, which isn't calculated. Correlations that make electrons heavier are left out.", "These are the figures of the magnetic order that is given, and can change much with that order.", "The remaining notes are on the crystal's structure and ground state.", "r²SCAN puts the magnetic metals Cr, Fe and Co too low in energy beside many of their compounds, so one that has been made can seem unstable, most of all where that element is among its competing phases.", "r²SCAN can give a metal moments that are too large, or that the real one lacks, and can choose the wrong order."], "values": {"plasma_frequency_eV": 4.87, "rms_fermi_velocity_1e5_m_per_s": 4.25, "resistivity_times_mean_free_path_1e-16_ohm_m2": 9.93, "lowest_plasma_frequency_eV": 4.17, "highest_plasma_frequency_eV": 5.99, "resistivity_times_mean_free_path_along_best_axis_1e-16_ohm_m2": 7.11, "resistivity_times_mean_free_path_along_worst_axis_1e-16_ohm_m2": 13.9}, "structure": {"cell": {"a": 8.552, "b": 2.703, "c": 4.676, "beta": 100.63}, "sites": [["Fe", "2a", 0, 0, 0], ["Ir", "4i", 0.2532, 0, 0.7494], ["Cu", "2d", 0, 0.5, 0.5]], "relaxed_in": "r²SCAN", "starting_structure": "a calculated one from the Alexandria database"}, "ground_state": {"method": "r²SCAN", "program": "dft", "energy_above_hull_meV_per_atom": 73, "magnetic_order": "antiferromagnetic"}, "notes_on_the_results": {"notes": ["The plasma frequency is 5.99 eV along b, 4.24 at 26° from [101] and 4.17 at 7° from [10−1], with a root mean square of 4.87. On their own k-mesh, these sums have 0.67 states per eV and atom at the Fermi level.", "The resistivity times λ is 7.11 × 10⁻¹⁶ Ω m² along b, 11.2 at 5° from the normal to the bc plane and 13.9 at 5° from c, with a harmonic mean of 9.93."]}, "run_times": {"this_property": ["r²SCAN single point with band energies, 8 runs (8 atoms, 2,160 k-points, spin-polarised): from 39 s (bands at 214 k-points) to 1.9 min (bands at 509 k-points) on 16 vCPUs, summing to 8.2 min.", "BoltzTraP2, band interpolation and Boltzmann transport, 3 runs (8 atoms, 20 bands): from 12 s (214 irreducible k-points) to 26 s (1,527 irreducible k-points) on 4 vCPUs (AMD EPYC), summing to 52 s.", "Together these used 2.2 vCPU-hours."]}}